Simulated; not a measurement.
{"conductor": "NiSi (MnP type)", "space_group": "Pnma (62)", "shape": "a free-standing (010) film", "atoms_in_the_bare_cut's_repeat": "Ni28Si28", "nominal_thickness_nm_at_r²SCAN's_lattice": 2.34, "series": ["The (010) films of NiSi (MnP type)"], "about": "The ballistic conductance counts the channels that are open along the current, with the atoms at rest. It's the most that this perfect periodic structure could pass, with ideal contacts, and isn't a resistivity: a real line conducts far less once it's longer than a mean free path, and roughness can scatter its surface's states most.", "method": "Plane-wave PAW DFT in VASP, in r²SCAN, PBEsol and RPBE, at 450 eV, with the datasets Si and Ni, about 15 Å of vacuum and no dipole correction. The structure is r²SCAN's, and in PBEsol and RPBE it's scaled evenly to that method's own bulk volume, without being relaxed again. The self-consistent run, which gives the work function, has a Gaussian smearing of 0.06 eV, and k-points that span 60 Å or more. In its fixed potential we took the bands and their slopes at 81 k-points in r²SCAN. Our own script then continued each level linearly across its cell of that mesh, found the chemical potential at 300 K, and averaged the number of open channels over the electrons' energies. The bulk's values are calculated likewise, along the same direction. The nominal thickness is that of a layer that holds the conductor's atoms at the bulk's mean volume for an atom. The excess energy is at 0 K, over as much of the bulk crystal as its atoms make. 1 fΩ m² is 10⁻¹⁵ Ω m², and one quantum is 77.5 µS.", "structure_found_by": "It's a flat cut through the crystal. It keeps r²SCAN's bulk lattice along its plane, in the shortest repeat. PBEsol relaxed all its atoms, both as cut and from a shaken start with no symmetry. The shaken one ended no lower, to within 14 meV, so r²SCAN then relaxed the other. Longer repeats and other packings weren't searched, so it needn't be the lowest form, and a real film might reconstruct or break up. r²SCAN's relaxation has 0.1 eV of smearing, and k-points that span 40 Å or more. With those it also tried a start with parallel moments and one with mixed signs. No moment of 0.1 μB stayed that lowers the cell by 3 meV, so the final runs start with no spin.", "tests": "Our sums gave free electrons' exact conductance within 1% in one, two and three dimensions, but they can miscount at a node or a small gap, usually upwards, unless the mesh there is very fine. Several metals' bulk conductances are within about 1% of those that a second code, our DFT code, gave by another method, and CoSi's and CuAl2's within 3%. A finer mesh moved most tested bulks' by at most about 1%. In seven films, of Cu, Ru, Mo, NiAl, MoP, CoSi and NbAs, a cutoff of 600 eV, 5 Å more vacuum, denser k-points or a finer mesh for the bands moved r²SCAN's conductance by at most 1.1%, its excess energy by 0.4% and its work function by 0.03 eV (0.7%). ", "lab_check": "The conductance hasn't been checked against measurements. The work functions missed our check, on 24 clean faces of ten elements, in films of 1.5 nm or more, against Derry, Kern and Worth's recommended values (as arXiv:1902.07811 quotes them). On average r²SCAN's were 0.28 eV (5.9%) off, PBEsol's 0.20 eV (4.2%) and RPBE's 0.41 eV (8.7%), mostly too low, where our mark was 5%. Their changes between faces were 38 to 43% off, against a mark of 35%, though about 89% had the right sign.", "results": {"r²SCAN": {"ballistic_conductance_along": {"[100]": {"in_quanta_of_2e2_over_h_per_nm_of_width": 17.0, "per_area_of_the_cross_section_per_fOhm_m2": 0.564, "the_bulk's_per_fOhm_m2": 0.647, "over_the_bulk's": 0.871, "quanta_with_the_chemical_potential_shifted_by_eV": {"-0.2": 15.8, "-0.1": 16.2, "+0.1": 17.8, "+0.2": 19.1}, "conductivity_over_the_bulk's_if_all_states_had_one_lifetime": 0.701}, "[001]": {"in_quanta_of_2e2_over_h_per_nm_of_width": 12.5, "per_area_of_the_cross_section_per_fOhm_m2": 0.416, "the_bulk's_per_fOhm_m2": 0.502, "over_the_bulk's": 0.827, "quanta_with_the_chemical_potential_shifted_by_eV": {"-0.2": 11.7, "-0.1": 12.3, "+0.1": 12.6, "+0.2": 13.5}, "conductivity_over_the_bulk's_if_all_states_had_one_lifetime": 0.587}}, "density_of_states_at_the_chemical_potential_per_eV_and_atom_of_the_conductor": 0.271, "the_bulk's_density_of_states": 0.248, "work_function_eV": 4.86, "excess_energy_eV_per_atom": 0.128, "excess_energy_per_nominal_surface_J_m2": 2.01}, "PBEsol": {"lengths_scaled_by": 0.9976, "ballistic_conductance_along": {"[100]": {"in_quanta_of_2e2_over_h_per_nm_of_width": 17.0, "per_area_of_the_cross_section_per_fOhm_m2": 0.564, "the_bulk's_per_fOhm_m2": 0.654, "over_the_bulk's": 0.863, "quanta_with_the_chemical_potential_shifted_by_eV": {"-0.2": 15.6, "-0.1": 16.3, "+0.1": 17.7, "+0.2": 19.0}, "conductivity_over_the_bulk's_if_all_states_had_one_lifetime": 0.691}, "[001]": {"in_quanta_of_2e2_over_h_per_nm_of_width": 12.7, "per_area_of_the_cross_section_per_fOhm_m2": 0.422, "the_bulk's_per_fOhm_m2": 0.511, "over_the_bulk's": 0.826, "quanta_with_the_chemical_potential_shifted_by_eV": {"-0.2": 11.8, "-0.1": 12.4, "+0.1": 12.6, "+0.2": 13.7}, "conductivity_over_the_bulk's_if_all_states_had_one_lifetime": 0.589}}, "density_of_states_at_the_chemical_potential_per_eV_and_atom_of_the_conductor": 0.283, "the_bulk's_density_of_states": 0.258, "work_function_eV": 4.86, "excess_energy_eV_per_atom": 0.135, "excess_energy_per_nominal_surface_J_m2": 2.14}, "RPBE": {"lengths_scaled_by": 1.0158, "ballistic_conductance_along": {"[100]": {"in_quanta_of_2e2_over_h_per_nm_of_width": 16.5, "per_area_of_the_cross_section_per_fOhm_m2": 0.537, "the_bulk's_per_fOhm_m2": 0.637, "over_the_bulk's": 0.843, "quanta_with_the_chemical_potential_shifted_by_eV": {"-0.2": 15.1, "-0.1": 15.9, "+0.1": 17.4, "+0.2": 18.5}, "conductivity_over_the_bulk's_if_all_states_had_one_lifetime": 0.659}, "[001]": {"in_quanta_of_2e2_over_h_per_nm_of_width": 12.5, "per_area_of_the_cross_section_per_fOhm_m2": 0.408, "the_bulk's_per_fOhm_m2": 0.49, "over_the_bulk's": 0.832, "quanta_with_the_chemical_potential_shifted_by_eV": {"-0.2": 11.7, "-0.1": 12.3, "+0.1": 12.0, "+0.2": 13.6}, "conductivity_over_the_bulk's_if_all_states_had_one_lifetime": 0.571}}, "density_of_states_at_the_chemical_potential_per_eV_and_atom_of_the_conductor": 0.312, "the_bulk's_density_of_states": 0.276, "work_function_eV": 4.66, "excess_energy_eV_per_atom": 0.107, "excess_energy_per_nominal_surface_J_m2": 1.64}}, "agreement_on_the_conductance_per_area": {"[100]": {"range_across_methods_as_percent_of_their_mean": 5, "it_is": "below the bulk's in every method"}, "[001]": {"range_across_methods_as_percent_of_their_mean": 4, "it_is": "below the bulk's in every method"}}, "inside_the_film": {"about": "In r²SCAN. The shares of the conductance along [100] weigh each state by its projections on the atoms' spheres, which favour d orbitals.", "layers": 14, "spacings_of_the_top_layers_in_the_bulk_and_here_A": [[1.669, 1.57], [1.669, 1.671], [1.669, 1.661]], "percent_of_the_conductance_by_layer_from_the_top": [["Ni2Si2", 9.6], ["Ni2Si2", 6.9], ["Ni2Si2", 6.5], ["Ni2Si2", 6.6], ["Ni2Si2", 6.6], ["Ni2Si2", 6.7], ["Ni2Si2", 7.0], ["Ni2Si2", 7.0], ["Ni2Si2", 6.7], ["Ni2Si2", 6.6], ["Ni2Si2", 6.6], ["Ni2Si2", 6.5], ["Ni2Si2", 6.9], ["Ni2Si2", 9.6]]}, "structure_in_r²SCAN": {"repeat_A": [[5.1166, 0.0, 0.0], [0.0, 5.5713, 0.0]], "currents'_directions": {"[100]": [1.0, 0.0, 0.0], "[001]": [0.0, -1.0, 0.0]}, "atoms_A": [["Si", 4.224, 0.382, 7.577], ["Si", 1.666, -3.167, 7.577], ["Ni", 5.054, -1.732, 7.655], ["Ni", 2.495, -1.054, 7.655], ["Si", 3.492, -2.325, 9.182], ["Si", 0.933, -0.461, 9.182], ["Ni", 2.598, 1.066, 9.191], ["Ni", 0.04, -3.852, 9.191], ["Si", 4.202, 0.457, 10.843], ["Si", 1.644, -3.243, 10.843], ["Ni", 5.077, -1.735, 10.873], ["Ni", 2.519, -1.051, 10.873], ["Si", 3.474, -2.331, 12.52], ["Si", 0.916, -0.454, 12.52], ["Ni", 2.604, 1.053, 12.519], ["Ni", 0.046, -3.839, 12.519], ["Si", 4.202, 0.461, 14.182], ["Si", 1.643, -3.247, 14.182], ["Ni", 5.077, -1.734, 14.18], ["Ni", 2.519, -1.051, 14.18], ["Si", 3.475, -2.323, 15.846], ["Si", 0.916, -0.462, 15.846], ["Ni", 2.597, 1.052, 15.85], ["Ni", 0.039, -3.837, 15.85], ["Si", 4.2, 0.463, 17.517], ["Si", 1.642, -3.249, 17.517], ["Ni", 5.077, -1.735, 17.515], ["Ni", 2.518, -1.051, 17.515], ["Si", 3.475, -2.322, 19.183], ["Si", 0.916, -0.463, 19.183], ["Ni", 2.598, 1.051, 19.185], ["Ni", 0.04, -3.837, 19.185], ["Si", 4.2, 0.462, 20.854], ["Si", 1.642, -3.248, 20.854], ["Ni", 5.077, -1.734, 20.85], ["Ni", 2.519, -1.052, 20.85], ["Si", 3.473, -2.324, 22.518], ["Si", 0.915, -0.461, 22.518], ["Ni", 2.598, 1.051, 22.52], ["Ni", 0.039, -3.837, 22.52], ["Si", 4.2, 0.454, 24.18], ["Si", 1.642, -3.24, 24.18], ["Ni", 5.071, -1.733, 24.181], ["Ni", 2.513, -1.053, 24.181], ["Si", 3.473, -2.329, 25.857], ["Si", 0.914, -0.457, 25.857], ["Ni", 2.597, 1.051, 25.827], ["Ni", 0.039, -3.837, 25.827], ["Si", 4.183, 0.461, 27.518], ["Si", 1.625, -3.246, 27.518], ["Ni", 5.077, -1.719, 27.509], ["Ni", 2.519, -1.066, 27.509], ["Si", 3.45, -2.404, 29.123], ["Si", 0.892, -0.382, 29.123], ["Ni", 2.621, 1.054, 29.045], ["Ni", 0.063, -3.84, 29.045]]}, "run_times": ["r²SCAN relaxation of a bulk crystal, in VASP, 2 runs (8 atoms): 88 to 351 s each on 16 vCPUs (AMD EPYC).", "r²SCAN bands of a bulk crystal, in VASP (8 atoms): 718 s on 32 vCPUs (AMD EPYC).", "PBEsol relaxation of a bulk crystal, in VASP, which ended unfinished (8 atoms): 273 s on 16 vCPUs (AMD EPYC).", "PBEsol relaxation of a bulk crystal, in VASP (8 atoms): 122 s on 16 vCPUs (AMD EPYC).", "PBEsol bands of a bulk crystal, in VASP (8 atoms): 364 s on 32 vCPUs (AMD EPYC).", "RPBE relaxation of a bulk crystal, in VASP, which ended unfinished (8 atoms): 314 s on 16 vCPUs (AMD EPYC).", "RPBE relaxation of a bulk crystal, in VASP (8 atoms): 87 s on 16 vCPUs (AMD EPYC).", "RPBE bands of a bulk crystal, in VASP (8 atoms): 421 s on 32 vCPUs (AMD EPYC).", "PBEsol relaxation of a film, in VASP, 2 runs (56 atoms): 1,961 to 6,131 s each on 32 vCPUs (AMD EPYC).", "r²SCAN relaxation of a film, in VASP (56 atoms): 2,848 s on 32 vCPUs (AMD EPYC).", "r²SCAN single point of a film, in VASP, 2 runs (56 atoms): 3,014 to 10,332 s each on 32 vCPUs (Intel Xeon).", "r²SCAN bands of a film, in VASP (56 atoms): 7,942 s on 32 vCPUs (Intel Xeon).", "r²SCAN single point of a bulk crystal, in VASP (8 atoms): 231 s on 16 vCPUs (AMD EPYC).", "PBEsol bands of a film, in VASP (56 atoms): 3,318 s on 32 vCPUs (AMD EPYC).", "PBEsol single point of a bulk crystal, in VASP (8 atoms): 307 s on 16 vCPUs (AMD EPYC).", "RPBE bands of a film, in VASP (56 atoms): 4,358 s on 32 vCPUs (AMD EPYC).", "RPBE single point of a bulk crystal, in VASP (8 atoms): 152 s on 16 vCPUs (AMD EPYC)."]}